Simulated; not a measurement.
{"formula": "Ba2EuSbO6", "space_group": "C2/m", "property": "the electronic and static permittivities, Born charges and optical vibrations at Γ", "method": {"name": "the dielectric response, starting from the crystal as relaxed in PBE0", "program": "our DFT code", "run_in": "PBE0", "as_run": ["Our DFT code calculated the response to a field and the vibrations at Γ by perturbation theory in PBE0, for the relaxed crystal, in its magnetic order. The force constants come from a coarser k-mesh than usual, on which soft polar vibrations come out too soft."], "by_quantity": ["birefringence: PBE0, of the electrons alone, at long wavelengths; in size", "refractive index: PBE0, of the electrons alone, at long wavelengths"], "in_general": "Perturbation theory gives the electronic permittivity and, except in most magnets, the Born charges. Where it can't take the ground state's functional, another stands in. Harmonic vibrations give the ions' part. Against measurements, r²SCAN's electronic permittivity was typically 5% off (HSE06's 2%), at worst 31% high or 66% low, and the top frequency 3%. Across 120 crystals, r²SCAN's static permittivity was typically 4% off below 20, and 21% above. Our DFT code gives the electrons' response and force constants. A repeat uses VASP. Our own scripts take slopes where runs give only forces or Berry phases, impose symmetry and sum rules, find the modes, and apply Gonze and Lee's formulas."}, "notes": ["Our DFT code calculated the response to a field and the vibrations at Γ by perturbation theory in PBE0, for the relaxed crystal, in its magnetic order. The force constants come from a coarser k-mesh than usual, on which soft polar vibrations come out too soft."], "values": {"electronic_permittivity": 3.87, "static_permittivity": 22.9, "refractive_index": 1.966, "birefringence": 0.007, "lowest_optical_vibration_at_Γ_in_cm⁻¹": 23, "highest_vibration_at_Γ_without_the_longitudinal_shift_in_cm⁻¹": 758, "highest_vibration_at_Γ_with_the_longitudinal_shift_in_cm⁻¹": 758}, "structure": {"cell": {"a": 10.366, "b": 6.004, "c": 6.01, "beta": 125.15}, "sites": [["Ba", "4i", 0.2495, 0, 0.7473], ["Eu", "2a", 0, 0, 0], ["Sb", "2d", 0, 0.5, 0.5], ["O", "4i", 0.267, 0, 0.2302], ["O", "8j", 0.0197, 0.2662, 0.2869]], "relaxed_in": "PBE0", "starting_structure": "a measured one from the Crystallography Open Database"}, "notes_on_the_results": {"notes": ["Electronic permittivity ε∞, with the ions held: 3.85 along b, and from 3.86 to 3.88 in the plane of a and c, with a mean of 3.87. Well below the gap and above the vibrations, the mean gives a refractive index of 1.966, and the birefringence is 0.007.", "Born charges in e, as means over directions: Ba +2.71, Eu +4.26, Sb +5.06, O1 −2.45 (principal values −3.44, −2.00 and −1.92), O2 −2.46 (principal values −3.46, −1.98 and −1.95).", "Static permittivity, with the ions free and the cell held: 24.4 along b, and from 21.2 to 23.1 in the plane of a and c, with a mean of 22.9. Of the 19.0 that the ions add to the mean, 3.79 comes from the vibration at 99 cm⁻¹ (kinetic energy 56% Ba, 20% O, 14% Sb and 11% Eu), 3.27 from that at 103 cm⁻¹ (56% Ba, 18% O, 14% Sb and 11% Eu) and 2.62 from that at 110 cm⁻¹ (57% Ba, 17% O, 14% Sb and 13% Eu). The polar vibrations' mean frequency, weighted by what each adds and taken over inverse squares, is 131 cm⁻¹.", "Optical vibrations at Γ, without the longitudinal shift, run from 23 to 758 cm⁻¹, and number 27. The lowest one's kinetic energy is 99% O, and the highest one's 100% O. With the field that a long polar wave brings, the polar vibrations reach 709 cm⁻¹ at most, so the highest frequency is still the 758 of one that isn't polar."]}, "run_times": {"this_calculation": ["Our DFT code, PBE0 DFPT Γ-point phonons with their ground state (20 atoms, 15 k-points, spin-polarised): 1.9 h on 32 vCPUs (Intel Xeon).", "Our DFT code, PBE0 single point (20 atoms, 30 k-points, spin-polarised): 45 s on 16 vCPUs (AMD EPYC).", "Our DFT code, PBE0 DFPT permittivity and Born charges with their ground state (20 atoms, 30 k-points, spin-polarised): 49 min on 32 vCPUs (AMD EPYC).", "Together these used 87 vCPU-hours."]}}